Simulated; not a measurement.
{"formula": "Al8SbAs7", "space_group": "F-43m", "property": "a dopant's or impurity's charge states, levels and formation energy", "of": {"defect": "interstitial H"}, "series": ["Guests between the atoms in Al8SbAs7 (F-43m)", "H between the atoms in different crystals"], "results": {"r²SCAN": {"method": {"name": "r²SCAN supercell at one k-point, searched from several starting structures in PBEsol, corrected for its size, and set against HSE06's band edges, with the energies of the states that are stable or nearly so from a larger supercell of 128 atoms at four k-points", "program": "VASP 6.6.1 for the supercells and the alignment of the band edges, and our DFT code for the host's permittivities, gap in HSE06 and competing phases, with our own scripts for the search, the relaxations and the size correction", "known_error": "As it's run here, 10 levels of interstitial hydrogen were 0.07 eV from measured ones on average, or 25% of their mean depth, and mostly too deep. The tests of the method as it's run here weren't blind: the calculation, and our rules for which values count, were refined after results on those cases had been seen, though nothing was fitted to them. With earlier builds and no larger supercell, a blind test passed our mark on hydrogen in eight semiconductors, whose depths were 0.07 eV from measured ones on average (17% of the mean depth). Formation energies were checked only for 8 interstitial 3d metals in Si, and were 0.43 eV (16%) from measured ones on average, and mostly too low.", "formation_energies": "They are VASP's, all raised by 0.03 eV, which is our DFT code's difference from it on single points at a charge of −1, each with its own elements. That is because VASP's PAW files here are lighter."}, "values": {"host_band_gap_in_HSE06_eV": 1.65, "stable_charges": [1, -1], "transition_levels": [{"charges": "+1/-1", "above_valence_band_eV": 0.68, "below_conduction_band_eV": 0.97}], "formation_energy_with_fermi_level_at_valence_band_top_eV": {"+1": 1.25, "-1": 2.61}, "formation_energy_with_fermi_level_in_mid_gap_eV": 1.78, "growth_for_these_energies": {"favours_the_defect": "most", "chemical_potentials_from_elements_at_0_K_eV": {"H": -0.71}, "in_equilibrium_with": ["H₂ gas at 1000 K and 1 bar"]}}, "bader_charges": {"method": "Bader's partition of r²SCAN's density in our DFT code, on VASP's structures and spins, in units of e. They are usually much smaller than formal charges.", "by_the_cell's_charge": {"+1": {"guest": -0.45, "nearest_neighbours": [{"element": "Al", "count": 1, "mean_charge": 2.07, "in_the_perfect_crystal": 2.07}, {"element": "As", "count": 1, "mean_charge": -1.17, "in_the_perfect_crystal": -2.09}]}, "−1": {"guest": -0.81, "nearest_neighbours": [{"element": "Al", "count": 3, "mean_charge": 2.11, "in_the_perfect_crystal": 2.07}]}}}, "second_code": {"method": "Our DFT code repeated the stable states in r²SCAN as single points on VASP's structures and spins, with its own PAW files and its own energies of the elements. It then searched each for a lower electronic state, with the spin free and the atoms held. The structures, the band edges, any change in a larger supercell and any hydrogen-like estimate are taken from the first calculation, so those aren't checked.", "levels_above_valence_band": {"(+1/−1)": {"VASP_eV": 0.68, "dft_eV": 0.69, "difference_as_percent_of_the_gap": 1.0}}, "formation_energy_from_the_elements_in_mid_gap": {"VASP_eV": 1.04, "dft_eV": 1.07, "difference_as_percent": 2.9}, "search_by_charge": {"+1": "It found no state more than 0.05 eV lower.", "−1": "It found no state more than 0.05 eV lower."}}}, "HSE06": {"method": {"name": "HSE06 supercell at one k-point, with the atoms relaxed from where r²SCAN left them after a search in PBEsol, and corrected for its size, with r²SCAN's changes of energy in a larger supercell of 128 atoms at four k-points", "program": "Our DFT code, after the semilocal runs in VASP 6.6.1, with our own scripts for the search, the relaxations and the size correction", "known_error": "As it's run here, 10 levels of interstitial hydrogen were 0.06 eV from measured ones on average, or 23% of their mean depth. The tests of the method as it's run here weren't blind: the calculation, and our rules for which values count, were refined after results on those cases had been seen, though nothing was fitted to them. With an earlier build of VASP, no larger supercell and the atoms held, a blind test passed our mark on hydrogen in eight semiconductors, whose depths were 0.09 eV from measured ones on average (20% of the mean depth)."}, "values": {"host_band_gap_eV": 1.66, "stable_charges": [1, -1], "transition_levels": [{"charges": "+1/-1", "above_valence_band_eV": 0.67, "below_conduction_band_eV": 0.99}]}}, "DD-RSH-CAM": {"method": {"name": "DD-RSH-CAM supercell at one k-point, with the atoms relaxed from where r²SCAN left them after a search in PBEsol, and corrected for its size, with r²SCAN's changes of energy in a larger supercell of 128 atoms at four k-points", "program": "Our DFT code, after the semilocal runs in VASP 6.6.1, with our own scripts for the search, the relaxations and the size correction", "known_error": "As it's run here, 10 levels of interstitial hydrogen were 0.18 eV from measured ones on average, or 67% of their mean depth, and mostly too deep. We count that as a miss. The tests of the method as it's run here weren't blind: the calculation, and our rules for which values count, were refined after results on those cases had been seen, though nothing was fitted to them. With an earlier build of VASP, no larger supercell and the atoms held, a blind test passed our mark on hydrogen in eight semiconductors, whose depths were 0.13 eV from measured ones on average (29% of the mean depth)."}, "values": {"host_band_gap_eV": 1.78, "stable_charges": [1, -1], "transition_levels": [{"charges": "+1/-1", "above_valence_band_eV": 0.74, "below_conduction_band_eV": 1.05}]}}}, "agreement": "The functionals r²SCAN, HSE06 and DD-RSH-CAM agree that this defect can turn positive (a donor level) or negative (an acceptor level), and that it is stable at a charge of +1 and −1. A level counts here however deep it is, and needn't dope the crystal. The one level that can be compared is (+1/−1): r²SCAN, HSE06 and DD-RSH-CAM put it 41%, 40% and 42% of the way up their gaps, and differ by 2% of the gap. These results aren't independent: the hybrids start from r²SCAN's structures and spins, or from each other's, and try no other charge, and r²SCAN takes HSE06's band edges.", "formation_energy_from_the_elements_in_mid_gap": {"about": "The guest comes from its element at 0 K, and any atom that it replaces returns to its own, so no compound limits their chemical potentials. The Fermi level is in the middle of HSE06's gap, and each method has its own lowest charge there. The elements have r²SCAN's structures and magnetic orders in each method, but for weak moments and moves worth under 0.05 eV, and any change that r²SCAN found in a larger supercell is added in each. Unless it's noted otherwise, the r²SCAN and rev-vdW-DF2 values are VASP's, shifted by our DFT code's difference from it on single points in r²SCAN. The HSE06 value comes from the same code and supercells as its levels, with no dispersion forces. The rev-vdW-DF2 value comes from single points in VASP on r²SCAN's structures and spins, at each charge within 0.5 eV of the lowest in r²SCAN. HSE06's and rev-vdW-DF2's formation energies haven't been checked against measurements.", "r²SCAN": {"program": "VASP, shifted towards our DFT code", "charge": -1, "energy_eV": 1.07}, "HSE06": {"program": "our DFT code", "charge": -1, "energy_eV": 1.05, "by_charge_with_fermi_level_at_valence_band_top_eV": {"+1": 0.54, "−1": 1.88}}, "rev-vdW-DF2": {"program": "VASP, shifted towards our DFT code", "charge": -1, "energy_eV": 0.93}, "agreement": {"on_the_sign": "they agree", "spread_eV": 0.14, "spread_as_percent_of_the_mean_size": 14}}, "explaining_quantities": {"about": "These are for the first supercell, and the charges that came out stable, except those whose energy is only an estimate. Each functional relaxes from the last one's structure, and stops once it's predicted to gain under 8 meV more (16 in r²SCAN, after its first step), so distances may be a few hundredths of an Å off its own minimum, or still the last one's. One k-point can split bonds that should be equal, by as much as 6% for a soft centre in a narrow gap, and so a splitting of that size doesn't show a real distortion. A guest's move off its site may be false too. Orbitals are Kohn–Sham ones at the supercell's one k-point, which misses the band edges, and count from that functional's own valence-band top with no correction for the cell's charge, so they aren't transition levels. The nearest atoms needn't all be bonded.", "host_band_edges_on_r²SCAN's_structure_with_the_mean_potentials_aligned": {"r²SCAN": {"valence_band_top_eV": 0.0, "conduction_band_bottom_eV": 1.37}, "HSE06": {"valence_band_top_eV": -0.25, "conduction_band_bottom_eV": 1.4}}, "host_static_permittivity_in_r²SCAN_principal_values": [10.5, 10.5, 10.5], "r²SCAN": {"moments_and_shares": "within VASP's atomic spheres", "by_charge": {"+1": {"nearest_atoms_Å": {"As": [1.56], "Al": [1.8, 3.03], "Sb": [2.77]}, "largest_move_of_a_host_atom_Å": 0.35, "the_cell's_moment_μB": 0, "highest_filled_orbital": {"eV": -0.22, "percent_on_the_guest": 0}, "lowest_empty_orbital": {"eV": 1.78, "percent_on_the_guest": 0}}, "-1": {"nearest_atoms_Å": {"Al": [1.87, 2.1, 2.17, 2.58]}, "largest_move_of_a_host_atom_Å": 0.39, "the_cell's_moment_μB": 0, "highest_filled_orbital": {"eV": -0.03, "percent_on_the_guest": 0}, "lowest_empty_orbital": {"eV": 2.05, "percent_on_the_guest": 1}}}}, "HSE06": {"moments_and_shares": "Hirshfeld's and Voronoi's, in our DFT code", "by_charge": {"+1": {"nearest_atoms_Å": {"As": [1.57], "Al": [1.85, 3.03], "Sb": [2.8]}, "largest_move_of_a_host_atom_Å": 0.39, "the_cell's_moment_μB": 0, "highest_filled_orbital": {"eV": -0.24, "percent_on_the_guest": 0}, "lowest_empty_orbital": {"eV": 2.08, "percent_on_the_guest": 1}}, "-1": {"nearest_atoms_Å": {"Al": [1.88, 2.12, 2.19, 2.51]}, "largest_move_of_a_host_atom_Å": 0.41, "the_cell's_moment_μB": 0, "highest_filled_orbital": {"eV": -0.04, "percent_on_the_guest": 0}, "lowest_empty_orbital": {"eV": 2.36, "percent_on_the_guest": 1}}}}, "DD-RSH-CAM": {"moments_and_shares": "Hirshfeld's and Voronoi's, in our DFT code", "by_charge": {"+1": {"nearest_atoms_Å": {"As": [1.57], "Al": [1.85, 3.02], "Sb": [2.8]}, "largest_move_of_a_host_atom_Å": 0.39, "the_cell's_moment_μB": 0, "highest_filled_orbital": {"eV": -0.25, "percent_on_the_guest": 0}, "lowest_empty_orbital": {"eV": 2.19, "percent_on_the_guest": 1}}, "-1": {"nearest_atoms_Å": {"Al": [1.88, 2.11, 2.18, 2.51]}, "largest_move_of_a_host_atom_Å": 0.42, "the_cell's_moment_μB": 0, "highest_filled_orbital": {"eV": -0.05, "percent_on_the_guest": 0}, "lowest_empty_orbital": {"eV": 2.47, "percent_on_the_guest": 1}}}}}, "structure": {"host": {"relaxed_in": "r²SCAN", "relaxed_by": "our DFT code", "cell": {"a": 11.485}, "sites": [["Al", "16e", 0.13, 0.13, 0.13], ["Al", "16e", 0.6246, 0.6246, 0.6246], ["Sb", "4a", 0, 0, 0], ["As", "4b", 0.5, 0.5, 0.5], ["As", "24g", 0.5005, 0.25, 0.25]], "starting_structure": "an ordered model of a disordered alloy, made by putting other elements into a structure from the Materials Project or the Crystallography Open Database and relaxing it with the learned potential PET-OMat"}, "defect_in_r²SCAN": {"supercell_vectors_Å": [[0.0, 11.485, 0.0], [-11.485, 0.0, 0.0], [0.0, 0.0, 11.485]], "the_16_nearest_atoms_from_the_guest_by_charge_Å": {"+1": [["As", 0.32, 1.1, -1.06], ["Al", -1.59, -0.58, 0.62], ["Sb", 0.14, -1.93, 1.97], ["Al", 1.67, -0.49, -2.48], ["Al", 1.66, 2.51, 0.53], ["As", -2.77, -1.93, -0.98], ["As", -2.77, 1.02, 1.96], ["Al", -1.47, 2.34, -2.31], ["As", 3.01, -1.89, -0.94], ["As", 3.01, 0.97, 1.93], ["Al", 1.62, -3.39, 0.42], ["Al", 1.62, -0.38, 3.43], ["As", 0.14, -1.89, -3.82], ["Al", -1.27, -3.34, -2.39], ["As", 0.14, 3.86, 1.93], ["Al", -1.27, 2.43, 3.38]], "-1": [["Al", 1.02, 1.18, -1.04], ["Al", 1.1, -1.18, 1.34], ["Al", -1.39, -1.2, -1.15], ["Al", -1.53, 1.43, 1.5], ["As", 2.85, 0.03, 0.13], ["As", -0.16, 0.03, -2.86], ["As", -0.14, -2.9, 0.11], ["As", -0.18, 2.98, 0.16], ["As", -0.16, 0.08, 3.03], ["As", -3.05, 0.08, 0.13], ["Al", 4.2, -1.41, -1.33], ["Sb", 2.59, 2.8, -2.61], ["Al", 1.3, -1.4, -4.22], ["Al", 1.3, -4.28, -1.33], ["Al", 4.19, 1.5, 1.57], ["Al", -1.6, 1.49, -4.21]]}}}, "notes": {"on all the methods": ["Charges from +1 to −1 were calculated, in a supercell of 64 atoms whose images lie 11.5 Å apart. There, at one mean-value k-point, away from Γ, VASP relaxed 72 defect structures with PBEsol, and then, with r²SCAN, the best at each charge that the defect held. A relaxation stops, often at its first step in the second functional, once it is predicted to gain under 4 meV more in the first or 8 meV in the second (16 after its first step), and that gain is counted. One that runs out of steps may have up to 50 meV left. The size correction (after Kumagai and Oba) uses a static permittivity of 10.5. Of the structures in PBEsol, 48 began from random places, at charges of +1 and −1. An earlier best structure at each such charge was also relaxed further in PBEsol, towards a tolerance of 0.2 meV. Where PBEsol left other forms near the best there, the lowest few were relaxed in r²SCAN too. Last, two in PBEsol began from the best structure of a nearby charge. That stage found no clearly lower state that is counted. Since the first supercell's size can decide between close structures, three more of them, at charges of +1 and −1, were relaxed in r²SCAN in a larger one too. No clearly lower state came of that.", "Only its likeliest places and some random ones were calculated, so a lower one may have been missed.", "Only the nearest neighbours are listed, so longer bonds may be left out.", "Every value leaves out spin–orbit coupling, which in r²SCAN narrows the host's gap by 0.13 eV (9%).", "The host was relaxed with its symmetry kept. On a coarser k-mesh that both codes took, VASP's gap with the supercell's PAW files differs from our DFT code's in HSE06 by +0.020 eV (+1.2%), and in DD-RSH-CAM by +0.085 eV (+4.8%). The conduction-band bottom is set by our DFT code's gap, so depths below it from VASP's cells would change by as much against VASP's own.", "DD-RSH-CAM's share of exact exchange comes from the electronic permittivity in r²SCAN, and wasn't made self-consistent. Fitted to the screening in the random-phase approximation on r²SCAN's bands, its inverse range is 1.18 Å⁻¹.", "The search can still miss a lower structure. In 91 settled defects of a random sample, twelve further random starting structures at each charge that they held lowered the least energy at some Fermi level by over 0.1 eV in 11, in r²SCAN's first supercell. The median of those falls was 0.4 eV (17% of the gap), and the largest 1.9 eV. Counting unstable charges too, 27 of 424 states fell by over 0.1 eV. This record's search had one more round than was tested there, and how often that still misses a structure wasn't measured.", "To scale any error here, 0.1 eV is 6% of this crystal's gap in HSE06. The tests and other runs of ours that the methods' notes cite mostly used earlier builds of the programs."], "on r²SCAN": ["Aligned by the mean electrostatic potential, HSE06's valence-band top lies 0.25 eV below r²SCAN's, and its conduction-band bottom 0.03 eV above r²SCAN's, whose gap is 1.37 eV with the supercell's settings. Unless it is said below, a deep level stays put while those edges move, so its depth changes by that edge's shift.", "With r²SCAN, VASP also relaxed the states that are stable or nearly so in a larger supercell, of 128 atoms whose images lie 16.2 Å apart, and corrected them likewise. That changed their energies by −0.02 eV at +1 and +0.03 eV at −1. In that cell they and the perfect crystal were last relaxed with four k-points in place of one, which by itself changed their energies by up to 0.02 eV. The results include those changes, while the structures are the first cell's. Any other charge takes the change of the nearest one that was repeated. Counting from the valence-band top, the first cell alone gave (+1/−1) at 0.65 eV.", "The level (+1/−1) takes more than one electron at once (negative U), and there the charge 0 lies 0.60 eV higher by a hydrogen-like estimate.", "At a charge of +1, it has 1 As at 1.56 Å and 1 Al at 1.80 Å. At a charge of −1, it has 3 Al at 1.87 to 2.17 Å.", "H₂ is taken as no richer than at 1000 K and 1 bar, and all else is at 0 K.", "The chemical potentials rest on energies at 0 K in r²SCAN, by our DFT code, of the elements, the host and any competing phases, each relaxed within its symmetry and searched for lower magnetic states in small cells. Those phases were picked from lists of known and predicted crystals by earlier calculations and learned potentials' estimates, so one may have been missed. Unmeasured cells that seem to be only the host with a little of the guest weren't counted."], "on HSE06": ["Our DFT code then relaxed the perfect cell and two of the defect's structures in HSE06, on the same lattice. The perfect cell's atoms moved by up to 0.01 Å, which gained 0.00 eV, and the defect's structures were given the same moves beforehand. The valence-band top and the gap of 1.66 eV are HSE06's by our DFT code for the crystal's own cell, whose atoms were relaxed likewise, but on a k-mesh and with its symmetry kept. That widened the gap by 0.01 eV.", "At each structure's end our DFT code searched for a lower electronic state, with the net spin free. The atoms were held in that search, so it can miss a state that is lower only once they have moved. For the states that count it found none more than 0.03 eV lower.", "With r²SCAN, VASP also relaxed the states that are stable or nearly so in a larger supercell, of 128 atoms whose images lie 16.2 Å apart, and corrected them likewise. That changed their energies by −0.02 eV at +1 and +0.03 eV at −1. In that cell they and the perfect crystal were last relaxed with four k-points in place of one, which by itself changed their energies by up to 0.02 eV. HSE06 wasn't run in that cell, and its energies at those charges are given the same changes. Any other charge takes the change of the nearest one that was repeated.", "As the Fermi level rises through the gap, the defect's charge goes from +1 to −1. (+1/−1) lies 0.67 eV above the valence-band top and 0.99 eV below the conduction-band bottom. It takes more than one electron at once (negative U), and there the charge 0 lies 0.59 eV higher by a hydrogen-like estimate.", "Counting from the valence-band top, the study from r²SCAN's energies, in HSE06's gap of 1.65 eV on r²SCAN's structure, has (+1/−1) at 0.68 eV.", "At a charge of +1, it has 1 As at 1.57 Å and 1 Al at 1.85 Å. At a charge of −1, it has 3 Al at 1.88 to 2.19 Å.", "The defect's own relaxation in HSE06 gained 0.03 eV at +1 and 0.01 eV at −1.", "From H₂ gas at 1000 K and 1 bar, whatever else that would form, H⁺ costs 1.25 eV with the Fermi level at the valence-band top."], "on DD-RSH-CAM": ["Our DFT code then relaxed the perfect cell and two of the defect's structures in DD-RSH-CAM, on the same lattice. The perfect cell's atoms moved by up to 0.01 Å, which gained 0.00 eV, and the defect's structures were given the same moves beforehand. The valence-band top and the gap of 1.78 eV are DD-RSH-CAM's by our DFT code for the crystal's own cell, whose atoms were relaxed likewise, but on a k-mesh and with its symmetry kept. That hardly changed the gap. DD-RSH-CAM's share of exact exchange falls from 100% at short range to 12% at long range, which is the inverse of the crystal's electronic permittivity, and is half way between at 0.4 Å.", "At each structure's end our DFT code searched for a lower electronic state, with the net spin free. The atoms were held in that search, so it can miss a state that is lower only once they have moved. For the states that count it found none more than 0.03 eV lower.", "With r²SCAN, VASP also relaxed the states that are stable or nearly so in a larger supercell, of 128 atoms whose images lie 16.2 Å apart, and corrected them likewise. That changed their energies by −0.02 eV at +1 and +0.03 eV at −1. In that cell they and the perfect crystal were last relaxed with four k-points in place of one, which by itself changed their energies by up to 0.02 eV. DD-RSH-CAM wasn't run in that cell, and its energies at those charges are given the same changes. Any other charge takes the change of the nearest one that was repeated.", "As the Fermi level rises through the gap, the defect's charge goes from +1 to −1. (+1/−1) lies 0.74 eV above the valence-band top and 1.05 eV below the conduction-band bottom. It takes more than one electron at once (negative U), and there the charge 0 lies 0.66 eV higher by a hydrogen-like estimate.", "Counting from the valence-band top, the study from r²SCAN's energies, in HSE06's gap of 1.7 eV, has (+1/−1) at 0.68 eV. That puts (+1/−1) 0.97 eV below HSE06's conduction-band bottom.", "At a charge of +1, it has 1 As at 1.57 Å and 1 Al at 1.85 Å. At a charge of −1, it has 3 Al at 1.88 to 2.18 Å.", "The defect's own relaxation in DD-RSH-CAM gained 0.02 eV at +1 and 0.01 eV at −1.", "From H₂ gas at 1000 K and 1 bar, whatever else that would form, H⁺ costs 1.19 eV with the Fermi level at the valence-band top."]}, "run_times": ["HSE06 single point, with a search for lower states, in our DFT code (64 atoms): 505 s on 8 vCPUs (Intel Xeon).", "HSE06 relaxation, with a search for lower states, in our DFT code, 3 runs (64 to 65 atoms): 286 to 622 s each on 8 vCPUs (Intel Xeon).", "HSE06 band edges of the host in our DFT code, 2 runs (16 atoms): 26 to 27 s each on 16 vCPUs (AMD EPYC).", "HSE06 relaxation of the host's own cell in our DFT code (16 atoms): 30 s on 8 vCPUs (AMD EPYC).", "DD-RSH-CAM single point, with a search for lower states, in our DFT code (64 atoms): 482 s on 8 vCPUs (AMD EPYC).", "DD-RSH-CAM relaxation, with a search for lower states, in our DFT code, 3 runs (64 to 65 atoms): 441 to 1,551 s each on 8 vCPUs (AMD EPYC, Intel Xeon).", "DD-RSH-CAM band edges of the host in our DFT code (16 atoms): 99 s on 16 vCPUs (Intel Xeon).", "DD-RSH-CAM relaxation of the host's own cell in our DFT code (16 atoms): 45 s on 8 vCPUs (AMD EPYC).", "HSE06 single point of a reference in our DFT code (2 atoms): 5 s on 8 vCPUs (AMD EPYC).", "DD-RSH-CAM single point of a reference in our DFT code (2 atoms): 6 s on 8 vCPUs (AMD EPYC).", "r²SCAN single point, with a search for lower states, in our DFT code, 3 runs (64 to 65 atoms): 102 to 132 s each on 8 vCPUs (Intel Xeon).", "r²SCAN single point of a reference in our DFT code (2 atoms): 4 s on 8 vCPUs (AMD EPYC)."]}